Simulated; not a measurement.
{"formula": "V3NiRh4", "space_group": "Pmma", "property": "orbital make-up of the electronic states", "method": {"name": "r²SCAN, with Löwdin's projections of the states", "program": "our DFT code", "known_error": "In our tests on 61 crystals, our DFT code and VASP agreed within 0.05 eV on a centre and 1 point on a share nine times in ten, but another choice of orbitals often changes a share by 10 to 60% of itself, and typically moves a centre by 0.1 eV, or by 0.3 for an early metal's d and 0.7 for a metal's p."}, "notes": ["Our DFT code projects the states on free atoms' orbitals, made orthogonal by Löwdin's method, and our own script averages over energy, so counts and shares are approximate.", "A shell's centre is the mean energy of the middle 80% of its filled states, over all its element's atoms, and its marks are the means around their 10% and 90% points. Its count includes its share of the bonds, so a formally empty shell has one too.", "Energies are from the Fermi level, and states are counted down to −12 eV, or −17 for V 3d. A shell may have gaps between its marks, so its centre is a mean and needn't be a level. Weight in a distant band can pull a mark far out, and the centre too.", "Densities of states are of both spins, and are converged to about 5%, except beside narrow peaks and in dips. Those at the Fermi level are averaged over about 0.1 eV, so beside a steep edge they take in its tail.", "The rest of the states lies in shells that aren't named, such as most elements' outer s, or in no orbital, as between the atoms. Most metals' empty p shells aren't projected on, so their neighbours' counts and shares take in part of that weight.", "The remaining notes are on the crystal's structure and ground state.", "r²SCAN can give a metal moments that are too large, or that the real one lacks, and can choose the wrong order."], "values": {"filled_shells": {"V 3d": {"electrons_per_atom": 3.8, "centre_eV": -2.1, "lower_mark_eV": -4.7, "upper_mark_eV": -0.3}, "Ni 3d": {"electrons_per_atom": 8.8, "centre_eV": -1.93, "lower_mark_eV": -4.1, "upper_mark_eV": -0.6}, "Rh 4d": {"electrons_per_atom": 8.3, "centre_eV": -3.21, "lower_mark_eV": -5.0, "upper_mark_eV": -1.0}}, "states_at_the_fermi_level_per_eV_per_atom": 0.74, "mean_states_per_eV_per_atom_in_ranges_from_the_fermi_level": {"−1.5 to 0 eV": 1.22, "−0.3 to 0 eV": 0.98, "0 to 0.3 eV": 0.66, "0 to 1.5 eV": 1.09}, "shares_at_the_fermi_level_percent": {"V 3d": 44, "Rh 4d": 32, "Ni 3d": 13, "the rest": 11}, "states_at_the_fermi_level_per_eV_per_atom_of_its_element": {"V 3d": 0.87, "Ni 3d": 0.78, "Rh 4d": 0.47}}, "structure": {"cell": {"a": 8.491, "b": 5.449, "c": 4.531}, "sites": [["V", "2a", 0, 0, 0], ["V", "2e", 0.25, 0, 0.3568], ["V", "2f", 0.25, 0.5, 0.3317], ["Ni", "2b", 0, 0.5, 0], ["Rh", "4h", 0, 0.2513, 0.5], ["Rh", "4k", 0.25, 0.257, 0.8597]], "relaxed_in": "r²SCAN", "starting_structure": "a calculated one from the Alexandria database"}, "ground_state": {"method": "r²SCAN", "program": "our DFT code", "energy_above_hull_meV_per_atom": 35, "magnetic_order": "antiferromagnetic"}, "notes_on_the_results": {"notes": ["Within 1.5 eV of the Fermi level the density of states, per eV and atom and averaged over about 0.1 eV, is highest (1.57) at +1.45 eV. Within 1.5 eV of the Fermi level it is lowest (0.62) at +0.15 eV."]}, "run_times": {"this_property": ["Our DFT code, r²SCAN single point with density of states (32 atoms, 140 k-points, 768-point k-mesh for the density of states, spin-polarised): 9.8 min on 16 vCPUs (AMD EPYC)."]}}